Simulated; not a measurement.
{"formula": "Sc4Ni2CuZn", "space_group": "R-3m", "property": "electric field gradients and quadrupole couplings", "method": {"name": "r²SCAN", "program": "our DFT code", "known_error": "In our tests on 74 crystals, 83 quadrupole couplings of various elements lay typically 10% from the measured ones, and within 25% four times in five, though small ones can be far off."}, "notes": ["The gradients are for atoms at rest. Vzz is the tensor's principal value of largest size. A coupling is the size of eQVzz/h, for the isotope's tabulated quadrupole moment Q (Stone, IAEA, INDC(NDS)-0833, 2021). A site's number counts its element's sites in the structure's order.", "The gradient at Ni is less sure than the known error says. In our repeats of gradients over 0.3 × 10²¹ V/m² that passed our other checks, our DFT code's and VASP's sizes differed by over a quarter at 17 of 48 sites of Ni and 12 of 44 of Ir, against 4% of all others."], "caution": "Some of these results are doubtful; see the notes after them.", "structure": {"cell": {"a": 4.543, "c": 22.278}, "sites": [["Sc", "6c", 0, 0, 0.1229], ["Sc", "6c", 0, 0, 0.3731], ["Ni", "6c", 0, 0, 0.2477], ["Cu", "3a", 0, 0, 0], ["Zn", "3b", 0, 0, 0.5]], "relaxed_in": "r²SCAN", "starting_structure": "a calculated one from the Alexandria database"}, "values": {"sites": {"Sc1": {"Vzz_1e21_V_per_m2": 0.04, "asymmetry": 0.0, "isotope": "45Sc", "quadrupole_coupling_size_MHz": 0.22, "highest_NQR_line_MHz": 0.047}, "Sc2": {"Vzz_1e21_V_per_m2": -0.1, "asymmetry": 0.0, "isotope": "45Sc", "quadrupole_coupling_size_MHz": 0.514, "highest_NQR_line_MHz": 0.11}, "Ni": {"Vzz_1e21_V_per_m2": 0.02}, "Cu": {"Vzz_1e21_V_per_m2": 0.25, "asymmetry": 0.0, "Vzz_axis": "along c (towards a neighbouring Sc)", "isotope": "63Cu", "quadrupole_coupling_size_MHz": 1.35, "highest_NQR_line_MHz": 0.676}, "Zn": {"Vzz_1e21_V_per_m2": -0.54, "asymmetry": 0.0, "isotope": "67Zn", "quadrupole_coupling_size_MHz": 1.6, "highest_NQR_line_MHz": 0.479}}}, "ground_state": {"method": "r²SCAN", "program": "our DFT code", "energy_above_hull_meV_per_atom": 16, "magnetic_order": "none"}, "notes_on_the_results": {"notes": ["At Cu, a coarser mesh of k-points changes the gradient by 11%.", "By Löwdin's projections, Cu's d orbitals hold 9.69 electrons, and dxy + dx²−y² − (dxz + dyz)/2 − dz² is 0.00, with z along the axis of Vzz. These counts move charge from anions to cations, so they compare only between sites with like neighbours, and to about 0.03 electron. A positive imbalance makes Vzz more positive, but uneven p orbitals, which aren't counted, often outweigh it.", "At Sc1, Sc2, Ni and Zn, a coarser mesh of k-points may change the gradient by up to a quarter, or by 0.04 × 10²¹ V/m² where it is small.", "At Ni the asymmetry comes out as 0.00, and 61Ni's coupling and highest NQR line as 0.082 and 0.041 MHz. Only Vzz is given as a value, and it shows only that the gradient is near zero, since in a metal so small a one may be mostly the k-mesh's noise."]}, "run_times": {"this_property": ["Our DFT code, r²SCAN single point with electric field gradients (8 atoms, 2,916 k-points): 18 s on 16 vCPUs (AMD EPYC).", "Our DFT code, r²SCAN single point with electric field gradients (8 atoms, 1,372 k-points): 35 s on 4 vCPUs (AMD EPYC).", "Our DFT code, r²SCAN single point (8 atoms, 864 k-points): 29 s on 4 vCPUs (AMD EPYC).", "Together these used 9.1 vCPU-minutes."]}}